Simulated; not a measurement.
{"formula": "Cr5FeRh6", "space_group": "Immm", "property": "Bader charges", "method": {"name": "r²SCAN, with Bader's analysis of the density", "program": "our DFT code", "known_error": "In our tests on over 100 crystals, our DFT code's and VASP's mean charges of an element differed by 0.01 e in the median, and by about 0.3 e at most, in perchlorates, where our DFT code's match a calculation with all the electrons."}, "notes": ["Sites are numbered by element in the order of the structure's list, and are given only where an element's atoms differ by 0.05 e or more.", "A Bader charge is not an oxidation state: in a salt it's usually smaller, and in an alloy it also counts how the atoms share the space.", "Our own script averages the atoms' charges, and gives any maximum of the density on a bond between two like atoms of a non-metal or metalloid to those atoms.", "Electrons between the atoms, as in an electride, count as an atom's unless the density has a maximum there.", "The remaining notes are on the crystal's structure and ground state.", "r²SCAN puts the magnetic metals Cr, Fe and Co too low in energy beside many of their compounds, so one that has been made can seem unstable, most of all where that element is among its competing phases.", "r²SCAN can give a metal moments that are too large, or that the real one lacks, and can choose the wrong order.", "r²SCAN's large moments on Cr made several metals' volumes over 5% too large in our tests."], "values": {"mean_charges_e": {"Cr": 0.82, "Fe": 0.52, "Rh": -0.77}, "charges_of_unlike_sites_e": {"Cr1": 0.8, "Cr2": 0.85, "Cr3": 0.81}, "mean_basin_volumes_Å3": {"Cr": 10.3, "Fe": 10.7, "Rh": 16.5}}, "structure": {"cell": {"a": 3.843, "b": 7.283, "c": 11.548}, "sites": [["Cr", "2a", 0, 0, 0], ["Cr", "4i", 0, 0, 0.3306], ["Cr", "4j", 0.5, 0, 0.1644], ["Fe", "2d", 0.5, 0, 0.5], ["Rh", "4h", 0, 0.2441, 0.5], ["Rh", "8l", 0, 0.2528, 0.1656]], "relaxed_in": "r²SCAN", "starting_structure": "a calculated one from the Alexandria database"}, "ground_state": {"method": "r²SCAN", "program": "our DFT code", "energy_above_hull_meV_per_atom": 4, "magnetic_order": "antiferromagnetic"}, "run_times": {"this_property": ["Our DFT code, r²SCAN single point with Bader charges (24 atoms, 270 k-points, spin-polarised): 3.1 min on 16 vCPUs (AMD EPYC)."]}}